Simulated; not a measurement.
{"formula": "Tm(SeO3)Cl", "space_group": "Pnma", "property": "dielectric response", "method": {"name": "r²SCAN perturbation theory, at 0 K", "program": "our DFT code", "known_error": "In our tests against measurements, in r²SCAN, electronic permittivities of main-group and closed-shell compounds were typically 4% too high (65 crystals), and static ones under 20 were 4% off (85, mostly measured at room temperature); in oxides with 4f in the core, three electronic ones were within 7% and four static ones under 30 were 1 to 22% off."}, "notes": ["The indices and the reflectance, at normal incidence, hold well below the gap and above the vibrations, and the polarisability is by Clausius and Mossotti's relation. A single permittivity is a mean over directions, and the single index and the reflectance follow from the mean electronic permittivity. The principal indices are listed lowest first, and the birefringence is their spread.", "Tensors have x along a and y in the plane of a and b, and a Born tensor is that of the atom at its site's listed position, with a row for each direction of the field. An element's sites are numbered in the structure's order.", "The listed frequencies are harmonic, at Γ and transverse, with each degenerate set given once. Stability away from Γ wasn't calculated.", "The remaining notes are on the crystal's structure and ground state.", "Tm is calculated as trivalent, with its 4f electrons held in the core, so their moment and levels are left out. Its PAW file is pslibrary's, regenerated with an added f projector that was set by agreement with VASP.", "Tm's empty 4f level may really lie below the conduction band, and narrow the gap.", "The gap in r²SCAN is usually too narrow, unless a real 4f level lies inside it."], "values": {"static_permittivity": 8.26, "electronic_permittivity": 3.21, "ionic_permittivity": 5.05, "refractive_index": 1.79, "principal_refractive_indices": [1.744, 1.791, 1.839], "birefringence": 0.095, "reflectance_below_the_gap": 0.08, "electronic_polarisability_Å3_per_formula_unit": 10.8, "static_permittivity_tensor": [[7.59, 0, 0], [0, 8.43, 0], [0, 0, 8.77]], "electronic_permittivity_tensor": [[3.04, 0, 0], [0, 3.21, 0], [0, 0, 3.38]], "born_charges_e": [{"site": "Tm", "mean": 4.06, "tensor": [[3.76, 0, -0.23], [0, 4.08, 0], [-0.09, 0, 4.33]]}, {"site": "Se", "mean": 2.88, "tensor": [[2.26, 0, -0.76], [0, 3.0, 0], [-0.6, 0, 3.39]]}, {"site": "Cl", "mean": -1.27, "tensor": [[-1.44, 0, -0.56], [0, -0.81, 0], [-0.58, 0, -1.55]]}, {"site": "O1", "mean": -1.85, "tensor": [[-1.14, 0, 0.99], [0, -0.81, 0], [0.16, 0, -3.59]]}, {"site": "O2", "mean": -1.91, "tensor": [[-1.73, -0.24, -0.39], [-0.77, -2.73, -0.3], [-0.82, -0.51, -1.29]]}], "infrared_active_frequencies_cm-1": [68, 73, 88, 105, 108, 111, 143, 153, 162, 204, 215, 219, 231, 252, 258, 314, 344, 436, 443, 523, 537, 657, 739, 791, 864, 876], "permittivity_that_each_adds": [0.26, 0.03, 0.6, 0.83, 0.03, 0.07, 0.08, 0.03, 0.28, 0.43, 0.48, 0.59, 0.03, 0.11, 0.0, 0.15, 0.09, 0.14, 0.01, 0.12, 0.04, 0.36, 0.21, 0.04, 0.0, 0.05], "other_optical_frequencies_cm-1": [45, 63, 68, 79, 81, 87, 88, 97, 103, 105, 108, 114, 126, 144, 146, 147, 147, 183, 186, 192, 195, 205, 234, 243, 243, 247, 288, 303, 307, 338, 355, 358, 426, 446, 507, 526, 657, 713, 716, 771, 842, 881, 881], "highest_polar_longitudinal_frequency_cm-1": 913}, "structure": {"cell": {"a": 7.228, "b": 6.831, "c": 8.676}, "sites": [["Tm", "4c", 0.1002, 0.25, 0.0386], ["Se", "4c", 0.2103, 0.25, 0.6335], ["Cl", "4c", 0.4317, 0.25, 0.1861], ["O", "4c", 0.2496, 0.25, 0.8234], ["O", "8d", 0.1391, 0.5715, 0.0694]], "relaxed_in": "r²SCAN", "starting_structure": "a calculated one from the Materials Project"}, "ground_state": {"method": "r²SCAN", "program": "our DFT code", "energy_above_hull_meV_per_atom": 0, "magnetic_order_without_4f_moments": "none"}, "notes_on_the_results": {"notes": ["Of the 5.05 that the ions add to the mean permittivity, 0.83 comes from the vibration at 105 cm⁻¹ (kinetic energy 45% Cl and 42% O), 0.60 from that at 88 cm⁻¹ (37% Se, 27% Tm, 24% Cl and 12% O) and 0.59 from that at 219 cm⁻¹ (56% O and 33% Tm). The lowest vibration that adds 0.1 or more is at 68 cm⁻¹ (56% Tm, 19% Se and 17% O), and adds 0.26. The polar vibrations' mean frequency, weighted by what each adds and taken over inverse squares, is 135 cm⁻¹.", "The lowest optical vibration's kinetic energy is 48% Tm, 36% Se and 13% O, and the highest one's 89% O and 11% Se.", "The structure's symmetry forbids piezoelectricity."]}, "run_times": {"this_property": ["Our DFT code, r²SCAN DFPT Γ-point phonons, permittivity and Born charges with their ground state (24 atoms, 24 k-points, 96-point k-mesh for the field's response in a reduced basis): 8.7 min on 16 vCPUs (AMD EPYC)."]}}